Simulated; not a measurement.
{"formula": "BiNi2Te2", "space_group": "P6_3/mmc", "property": "relaxed structure and formation energy", "method": {"name": "r²SCAN+rVV10", "program": "dft", "known_error": "On layered crystals in our tests, it missed measured formation enthalpies by 0.08 eV per atom and volumes by 1.9% on average. Its competing phases and elements may have used any of our builds. Put on one zero, their energies agreed within 0.13 meV per atom in nine of ten, but about one magnetic run in fifty ended in another state."}, "notes": ["A learned potential took the relaxation's first steps, and DFT finished it. No distortion of lower symmetry was looked for, except any that an order of spins or orbitals brings, so the crystal may be unstable against one.", "The values with spin–orbit coupling rest on a further run, with no atom moved. All the others leave it out. In our tests on four compounds of Pb, formation energies lay 0.12 eV per atom below measured enthalpies on average without the coupling, and 0.03 below with it.", "The hull is built from a list of measured and predicted phases of these elements, in the same method. Most of those were relaxed by a learned potential and then loosely by DFT, which in a few left the potential's cell as it was.", "In our tests the cohesive energies of 22 transition metals missed by 0.4 eV per atom on average, and a compound carries its elements' errors in proportion.", "Without spin–orbit coupling, which lowers free atoms of Tl, Pb, Bi and Po, the cohesive energy is too high.", "The states at the Fermi level are averaged over about 0.1 eV.", "Our list of phases has no other structure of this formula, so none was compared."], "structure": {"cell": {"a": 3.965, "c": 15.99}, "sites": [["Bi", "2c", "1/3", "2/3", 0.25], ["Ni", "4e", 0, 0, 0.1617], ["Te", "4f", "1/3", "2/3", 0.5906]], "relaxed_in": "r²SCAN+rVV10", "before_relaxation": {"source": "a calculated one, made by putting other elements into a structure from the Materials Project or the Crystallography Open Database and relaxing it with the learned potential PET-OMat", "space_group": "P6_3/mmc", "cell": {"a": 3.987, "c": 16.071}, "sites": [["Bi", "2c", "1/3", "2/3", 0.25], ["Ni", "4e", 0, 0, 0.1597], ["Te", "4f", "1/3", "2/3", 0.5881]]}}, "values": {"formation_energy_eV_per_atom": -0.18, "energy_above_hull_meV_per_atom": 10, "cohesive_energy_eV_per_atom": 3.65, "band_gap_eV": 0.0, "states_at_fermi_level_per_eV_per_atom": 0.54, "unenhanced_sommerfeld_coefficient_mJ_per_K2_per_mol_of_atoms": 1.28, "density_g_per_cm3": 8.87, "volume_Å3_per_atom": 21.77, "magnetic_order": "none", "formation_energy_with_spin_orbit_eV_per_atom": -0.153, "band_gap_with_spin_orbit_eV": 0.0, "states_at_fermi_level_with_spin_orbit_per_eV_per_atom": 0.51, "dimensions_of_bonding": 2, "is_polar": false, "nearest_neighbours_Å": {"Ni–Te": 2.56, "Bi–Ni": 2.69}, "neighbours": {"Bi": "6 Ni at 2.69 Å [distorted trigonal prism]", "Ni": "3 Te at 2.56 Å, 3 Bi at 2.69 Å and 1 Ni at 2.82 Å", "Te": "3 Ni at 2.56 Å"}, "shortest_distances_of_other_pairs_Å": {"Bi–Bi": 3.96}, "lowest_mixture_of_other_formulas": [{"formula": "BiNiTe", "space_group": "Pmn2_1", "share_of_atoms": 0.6, "formation_energy_eV_per_atom": -0.177, "structure_is_from": "OQMD"}, {"formula": "NiTe", "space_group": "R3m", "share_of_atoms": 0.4, "formation_energy_eV_per_atom": -0.208, "structure_is_by_analogy": true}], "energy_above_that_mixture_meV_per_atom": 10}, "notes_on_the_results": {"notes": ["Through its 3 Te, Ni shares corners with 6 Ni (Ni–Te–Ni 102°). That count leaves out Bi.", "The strongest bonds, judged by their lengths, form layers, and the shortest contact between those is Te–Te at 3.69 Å.", "The formation energy is relative to rhombohedral Bi, ferromagnetic fcc Ni and trigonal Te.", "The relaxed crystal is itself among the listed phases, one built by analogy with a form of Ni₂SbTe₂.", "No lower state came from starting with parallel or opposed spins."]}, "run_times": {"relaxation_and_ground_state": ["The learned potential PET-OMat, first guess at the structure, which DFT may not use (10 atoms): 8 s on 4 vCPUs (AMD EPYC).", "r²SCAN+rVV10 single point, 11 runs: from 7 s (10 atoms, 300 k-points, light settings) to 71 s (20 atoms, 150 k-points, spin-polarised, light settings) on 4 vCPUs, summing to 4.5 min.", "r²SCAN+rVV10 relaxation, 2 runs (10 atoms): 18 s (300 k-points, 7 steps) and 28 s (588 k-points, 6 steps) on 4 vCPUs (AMD EPYC 9R45).", "r²SCAN+rVV10 single point with band energies (10 atoms, 300 k-points, bands at 123 k-points): 25 s on 4 vCPUs (AMD EPYC 9R45).", "r²SCAN+rVV10 single point with density of states (10 atoms, 128 k-points, 1,024-point k-mesh for the density of states): 13 s on 4 vCPUs (Intel Xeon 6975P-C).", "r²SCAN+rVV10+SOC single point with density of states (10 atoms, 128 k-points, 1,024-point k-mesh for the density of states): 57 s on 4 vCPUs (Intel Xeon 6975P-C).", "Together these used 28 vCPU-minutes."]}}